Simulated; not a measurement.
{"conductor": "Ru (hcp)", "grain_boundary": "asymmetric 70° boundary (10 -6 -4 1)/(8 -6 -2 -9)", "guest": "N", "series": ["N at the asymmetric 70° boundary (10 -6 -4 1)/(8 -6 -2 -9) of Ru (hcp)", "3.97 guests per nm² at the asymmetric 70° boundary (10 -6 -4 1)/(8 -6 -2 -9) of Ru (hcp)"], "method_of_the_energies": "Plane-wave PAW DFT in our DFT code, at 0 K, without vibrations or spin–orbit coupling. The periodic cell has 244 atoms, and two boundaries about 16 Å apart, which an inversion makes alike. r²SCAN relaxed its atoms (to 0.015 eV/Å, on a coarser mesh, and without the program's test for saddles) and its third vector. The energies are single points on a mesh of 20 k-points in the whole zone, in a single layer along the normal, with a Gaussian smearing of 0.15 eV extrapolated to none, and with the search for lower electronic states on. Those in PBEsol and RPBE are on r²SCAN's structures, scaled evenly to each method's own bulk volume. The plane waves fade out smoothly around 540 eV in r²SCAN, 510 eV in PBEsol and 510 eV in RPBE. The segregation energy is the mean cost of moving a guest to the boundary from the perfect crystal, so a negative one favours the boundary. In the perfect crystal the guest has the lowest of 3 forms that r²SCAN relaxed, in holes that a learned potential proposed or in an atom's place. That cell is fixed, and has 144 sites and 66 k-points. Any of the host's atoms that are gained or lost count at the bulk's energy. The clean boundary has the same cutoffs and k-points.", "method_of_the_resistance": "Landauer transmission at zero bias between two semi-infinite perfect crystals, from plane-wave PAW DFT in our DFT code, in r²SCAN, PBEsol and LAK (the meta-GGA of Lebeda, Aschebrock and Kümmel), all on one structure. The junction's potential comes from a slab of 347 atoms, with about 15 Å or more of each crystal, k-points that span 38 Å or more, a Gaussian smearing of 0.1 eV and no search for lower electronic states. Each crystal's potential comes from a bulk run of its own. The plane waves fade out smoothly around 540 eV in r²SCAN, 510 eV in PBEsol and 570 eV in LAK. The conductance per area, G, is averaged over the electrons' energies at 300 K, with the atoms at rest, and is summed over 52 inequivalent k-points in r²SCAN, on a fixed mesh of 10×10. With G₁ and G₂ the perfect crystals' ballistic conductances, the specific resistance is 1/G − (1/G₁ + 1/G₂)/2, a formula that takes the arriving electrons' directions to be randomised. 1 fΩ m² is 10⁻¹⁵ Ω m². The junction is one boundary of the periodic cell, cut midway to the next on each side, and not relaxed again. The program's second, refined self-consistent run was left out.", "structure_found_by": "The clean boundary is the lowest that r²SCAN relaxed after a search on learned potentials. Each of its repeats was given 4 guests. 2 independent searches, and one more from their best, made 3,874 trials on the learned NEP89 and PET-MAD-XS, many with annealing, that varied the guests' places and the host's atoms. The learned PET-MAD ranked the best, and another learned potential annealed the lowest again. r²SCAN relaxed 11 candidates, and this is the lowest that ended soundly, as the relaxation's mesh ranked them. No larger repeat was tried, and the search kept the boundary to a layer about 10 Å thick. The host could rebuild, so the added resistance includes any change of the host's own form, and the segregation energy any gain that the clean boundary's search had missed.", "tests": "For three lone O and C atoms at such boundaries in Ru and Cu, finer meshes at the boundary changed the segregation energy by at most 0.025 eV (2.5%). A finer sum over k-points, with 15 Å of each crystal in place of 11, changed the added resistance by at most 3% of itself. Thicker grains weren't tested with a guest. Without one, grains about 1.7 times as thick changed the resistance by 7% in MoSi2, by 4% in Cu and by under 2% in seven other conductors. On 15 ordered grain boundaries in 11 conductors, 25 Å of each crystal in the slab changed the resistance by at most 0.5%. As a second code, SIESTA with TBtrans repeated 21 of our smaller general boundaries and faults in PBEsol, on the same structures and by the same formula. Of those, 9 had guests, and all were drawn at random. Our DFT code's whole resistance differed from SIESTA's by a median 0.9%, and by at most 19%.", "lab_check": "We found no usable measurement of what a known amount of an impurity adds to a boundary's resistance. On elemental metals' clean boundaries this method missed its lab check, as in earlier studies, since real polycrystals resisted up to several times as much. These energies haven't been compared with measurements.", "geometry": {"chosen": "At random, from the boundaries with unlike planes on the two sides that fit a small periodic cell, are turned by over 15° and lie over 10° from a symmetric one. It stands for a general boundary, but isn't a draw from a real film's.", "lower grain": {"plane": "(10 -6 -4 1)", "along_x": "[0 -1 1 -2]"}, "upper grain": {"plane": "(8 -6 -2 -9)", "along_x": "[-2 -5 7 0]"}, "disorientation_deg": 70, "that_smallest_equivalent_rotation's_axis_from_the_boundary's_normal_deg": 36, "largest_strain_of_either_grain_in_the_plane_percent": 0.14, "r²SCAN_lattice_constants_A": [2.704, 2.704, 4.262]}, "doubts": ["Some of these results are doubtful; see the notes after them."], "guests_per_nm2": 3.97, "segregation_energy_eV": {"r²SCAN": -2.0, "PBEsol": -1.97, "RPBE": -1.85}, "resistance": {"r²SCAN": {"specific_resistance_fOhm_m2": 0.843, "conductance_per_fOhm_m2": 0.6771, "perfect_crystal's_ballistic_conductance_per_fOhm_m2": {"lower grain": 1.48, "upper grain": 1.69}, "percent_of_channels_reflected": {"lower grain": 54.3, "upper grain": 59.8}, "percent_that_must_reflect_for_want_of_a_channel_at_the_same_wavevector_of_this_cell": {"lower grain": 0.0, "upper grain": 12.0}, "change_in_the_resistance_on_every_other_k_point_percent": 0.5}, "PBEsol": {"specific_resistance_fOhm_m2": 0.841, "conductance_per_fOhm_m2": 0.6767, "perfect_crystal's_ballistic_conductance_per_fOhm_m2": {"lower grain": 1.48, "upper grain": 1.68}, "percent_of_channels_reflected": {"lower grain": 54.1, "upper grain": 59.7}, "percent_that_must_reflect_for_want_of_a_channel_at_the_same_wavevector_of_this_cell": {"lower grain": 0.0, "upper grain": 13.0}, "change_in_the_resistance_on_every_other_k_point_percent": 0.3}, "LAK": {"specific_resistance_fOhm_m2": 0.854, "conductance_per_fOhm_m2": 0.6723, "perfect_crystal's_ballistic_conductance_per_fOhm_m2": {"lower grain": 1.48, "upper grain": 1.69}, "percent_of_channels_reflected": {"lower grain": 54.7, "upper grain": 60.2}, "percent_that_must_reflect_for_want_of_a_channel_at_the_same_wavevector_of_this_cell": {"lower grain": 0.0, "upper grain": 12.0}, "change_in_the_resistance_on_every_other_k_point_percent": 0.4}}, "its_range_across_methods_as_percent_of_their_mean": 1.6, "resistivity_that_one_such_boundary_across_a_line_every_10_nm_would_add_uOhm_cm": {"r²SCAN": 8.43, "PBEsol": 8.41, "LAK": 8.54}, "the_clean_boundary": {"r²SCAN_energy_J_m2": 2.21, "specific_resistance_fOhm_m2": {"r²SCAN": 0.76, "PBEsol": 0.763, "LAK": 0.765}}, "added_resistance": {"fOhm_m2": {"r²SCAN": 0.084, "PBEsol": 0.078, "LAK": 0.089}, "as_percent_of_the_clean": {"r²SCAN": 11.0, "PBEsol": 10.3, "LAK": 11.7}, "agreement": "Every method has the resistance rise.", "fOhm_m2_on_every_other_k_point": {"r²SCAN": 0.085, "PBEsol": 0.08, "LAK": 0.09}}, "the_boundary": {"about": "In r²SCAN, against the perfect crystal with as many atoms. An atom is disturbed if its dozen or so nearest neighbours lie, as a root mean square, over 0.26 Å from their places on either side. Those counts, the distances and the holes are of the host's atoms alone. A guest's neighbours reach to 1.25 times its shortest bond to another element, allowing for the atoms' sizes.", "guests": [{"height_over_the_boundary's_plane_A": 0.0, "neighbours_A": [["Ru", 1.92], ["Ru", 1.95], ["Ru", 1.96], ["Ru", 2.01]], "Voronoi_volume_A3": 11.4, "Bader_charge_e": -1.0}, {"height_over_the_boundary's_plane_A": -0.4, "neighbours_A": [["Ru", 1.96], ["Ru", 1.98], ["Ru", 1.98], ["Ru", 2.01]], "Voronoi_volume_A3": 11.2, "Bader_charge_e": -0.99}, {"height_over_the_boundary's_plane_A": 0.1, "neighbours_A": [["Ru", 1.97], ["Ru", 1.98], ["Ru", 2.01], ["Ru", 2.13], ["Ru", 2.21]], "Voronoi_volume_A3": 10.9, "Bader_charge_e": -1.05}, {"height_over_the_boundary's_plane_A": -0.6, "neighbours_A": [["Ru", 1.95], ["Ru", 1.96], ["Ru", 2.01], ["Ru", 2.12], ["Ru", 2.32]], "Voronoi_volume_A3": 11.7, "Bader_charge_e": -1.0}], "the_guest_in_the_bulk": {"sort": "an added atom", "neighbours_A": [["Ru", 2.01], ["Ru", 2.01], ["Ru", 2.01], ["Ru", 2.01], ["Ru", 2.01], ["Ru", 2.01]], "Voronoi_volume_A3": 8.1, "Bader_charge_e": -1.13}, "with_the_guests": {"repeat's_area_A2": 100.7, "excess_volume_A3_per_A2": 0.53, "disturbed_atoms_per_nm2": 33.8, "thickness_of_their_layer_A": 5.8, "change_in_pairs_within_3.24_A_per_nm2": {"Ru–Ru": -23.8}, "shortest_distances_A": {"Ru–Ru": {"here": 2.41, "in_the_bulk": 2.64}}, "roomiest_hole's_distance_to_its_atoms_A": {"here": 2.23, "in_the_bulk": 1.89}}, "clean": {"repeat's_area_A2": 100.7, "excess_volume_A3_per_A2": 0.29, "disturbed_atoms_per_nm2": 38.7, "thickness_of_their_layer_A": 6.9, "change_in_pairs_within_3.24_A_per_nm2": {"Ru–Ru": -16.9}, "shortest_distances_A": {"Ru–Ru": {"here": 2.39, "in_the_bulk": 2.64}}, "roomiest_hole's_distance_to_its_atoms_A": {"here": 2.11, "in_the_bulk": 1.89}}}, "structure": {"repeat_in_the_plane_A": [[9.7382, 0.0, 0.0], [4.1066, 10.3436, 0.0]], "lower_crystal": {"fills_the_heights_below_A": -0.134, "vectors_A": [[-9.7382, 0.0, 0.0], [-4.1066, -10.3436, 0.0], [-3.7427, -2.0334, 0.2681]], "atoms_A": [["Ru", 5.054, 1.687, -1.586], ["Ru", 3.558, 0.169, -0.022]]}, "atoms_between_A": [["Ru", 3.561, 0.171, -0.025], ["Ru", 10.284, 10.172, 0.025], ["Ru", 3.915, 8.485, 0.248], ["Ru", 6.547, 8.143, 0.301], ["Ru", 9.916, 6.447, 0.517], ["Ru", 2.802, 6.113, 0.553], ["Ru", 6.172, 4.414, 0.78], ["Ru", 8.795, 4.069, 0.812], ["Ru", 2.439, 2.376, 1.046], ["Ru", 5.058, 2.041, 1.082], ["Ru", 8.424, 0.346, 1.315], ["Ru", 1.31, 0.009, 1.367], ["Ru", 8.777, 8.67, 1.616], ["Ru", 11.402, 8.319, 1.651], ["Ru", 5.042, 6.629, 1.879], ["Ru", 7.671, 6.283, 1.912], ["Ru", 11.057, 4.595, 2.104], ["Ru", 3.925, 4.252, 2.154], ["Ru", 7.313, 2.547, 2.386], ["Ru", 9.937, 2.201, 2.416], ["Ru", 3.55, 0.528, 2.675], ["Ru", 6.176, 0.189, 2.725], ["Ru", 3.915, 8.837, 2.918], ["Ru", 6.521, 8.504, 2.99], ["Ru", 9.921, 6.804, 3.213], ["Ru", 2.791, 6.481, 3.251], ["Ru", 8.819, 4.414, 3.451], ["Ru", 6.186, 4.749, 3.455], ["Ru", 5.065, 2.387, 3.742], ["Ru", 2.437, 2.716, 3.761], ["Ru", 8.448, 0.671, 4.002], ["Ru", 1.318, 0.32, 4.064], ["Ru", 8.751, 9.006, 4.255], ["Ru", 11.364, 8.705, 4.3], ["Ru", 7.675, 6.649, 4.501], ["Ru", 5.051, 6.96, 4.511], ["Ru", 11.075, 4.937, 4.791], ["Ru", 3.954, 4.601, 4.81], ["Ru", 7.313, 2.924, 5.045], ["Ru", 9.923, 2.575, 5.066], ["Ru", 3.505, 0.858, 5.332], ["Ru", 6.163, 0.568, 5.398], ["Ru", 3.92, 9.124, 5.608], ["Ru", 6.527, 8.686, 5.869], ["Ru", 2.729, 6.824, 5.91], ["Ru", 9.868, 7.21, 5.924], ["Ru", 8.857, 4.787, 5.998], ["Ru", 6.249, 5.247, 6.183], ["Ru", 5.073, 2.841, 6.308], ["Ru", 2.397, 3.122, 6.474], ["Ru", 8.432, 0.938, 6.7], ["Ru", 1.279, 0.656, 6.78], ["N", 4.775, 0.813, 6.832], ["N", 6.418, 7.075, 7.01], ["Ru", 3.838, 5.178, 7.274], ["Ru", 11.528, 8.867, 7.353], ["N", 9.65, 8.471, 7.394], ["N", 13.536, 9.78, 7.501], ["Ru", 10.919, 5.318, 7.556], ["Ru", 9.777, 2.931, 7.577], ["Ru", 7.15, 2.74, 7.932], ["Ru", 7.998, 7.638, 8.057], ["Ru", 8.232, 5.019, 8.337], ["Ru", 9.07, 10.08, 8.442], ["Ru", 5.276, 7.242, 8.59], ["Ru", 4.445, 2.287, 8.593], ["Ru", 5.667, 4.651, 8.833], ["Ru", 6.42, 9.683, 8.954], ["Ru", 1.893, 1.926, 8.976], ["Ru", 12.376, 6.872, 9.131], ["Ru", 2.939, 4.26, 9.357], ["Ru", 3.76, 9.279, 9.415], ["Ru", 8.918, 1.584, 9.491], ["Ru", 9.758, 6.522, 9.77], ["Ru", 10.142, 3.917, 9.881], ["Ru", 6.379, 1.223, 10.016], ["Ru", 10.888, 8.925, 10.019], ["Ru", 7.102, 6.212, 10.308], ["Ru", 7.497, 3.543, 10.383], ["Ru", 8.264, 8.55, 10.567], ["Ru", 3.757, 0.789, 10.6], ["Ru", 4.491, 5.842, 10.818], ["Ru", 4.882, 3.178, 10.93], ["Ru", 5.598, 8.208, 11.049], ["Ru", 1.134, 0.442, 11.057], ["Ru", 11.631, 5.465, 11.374], ["Ru", 2.258, 2.815, 11.476], ["Ru", 8.26, 0.052, 11.608], ["Ru", 12.744, 7.816, 11.647], ["Ru", 9.007, 5.108, 11.9], ["Ru", 9.376, 2.435, 11.962], ["Ru", 9.736, 10.06, 12.165], ["Ru", 10.128, 7.471, 12.191], ["Ru", 6.383, 4.728, 12.46], ["Ru", 6.758, 2.081, 12.494], ["Ru", 7.11, 9.696, 12.706], ["Ru", 7.499, 7.095, 12.74], ["Ru", 3.759, 4.334, 12.989], ["Ru", 4.137, 1.704, 13.041], ["Ru", 4.495, 9.325, 13.224], ["Ru", 4.88, 6.721, 13.27], ["Ru", 10.868, 3.977, 13.525], ["Ru", 1.505, 1.348, 13.557], ["Ru", 11.621, 8.958, 13.761], ["Ru", 11.992, 6.357, 13.82], ["Ru", 8.246, 3.597, 14.043], ["Ru", 8.629, 0.98, 14.092], ["Ru", 8.998, 8.594, 14.309], ["Ru", 9.368, 5.983, 14.353], ["Ru", 5.631, 3.238, 14.588], ["Ru", 6.01, 0.611, 14.628], ["Ru", 6.37, 8.225, 14.845], ["Ru", 6.748, 5.62, 14.893], ["Ru", 3.005, 2.868, 15.122], ["Ru", 3.386, 0.236, 15.164], ["Ru", 3.756, 7.852, 15.376], ["Ru", 4.131, 5.243, 15.426], ["Ru", 10.125, 2.499, 15.651], ["Ru", 4.871, 10.221, 15.694], ["Ru", 10.867, 7.488, 15.918], ["Ru", 11.244, 4.876, 15.961], ["Ru", 7.504, 2.127, 16.191], ["Ru", 11.989, 9.858, 16.235]], "upper_crystal": {"fills_the_heights_above_A": 16.343, "vectors_A": [[-9.7382, 0.0, 0.0], [-4.1066, -10.3436, 0.0], [0.7426, 4.988, 0.2679]], "atoms_A": [["Ru", 8.246, 7.119, 16.455], ["Ru", 8.623, 4.502, 16.499]]}}, "notes_on_the_results": {"doubts": ["The host has changed its form, which the added resistance includes. With the guests taken out again, r²SCAN relaxes it to 0.50 eV a repeat above the clean form, where it has 0.734 fΩ m² against the clean form's 0.76.", "Fewer than two of the independent searches ended on a form that r²SCAN puts within 0.03 J/m² of this one, so a lower one may well exist."]}, "run_times": ["search for the boundary's low forms, on the learned potentials NEP89, PET-MAD-XS and PET-MAD, 3 runs: 3,710 to 3,806 s each on 32 vCPUs (AMD EPYC).", "anneals by molecular dynamics, and relaxations with a learned potential, and not DFT (244 atoms): 630 s on one shared H100.", "r²SCAN relaxation of a form of the boundary, in our DFT code, 11 runs (244 atoms): 19 to 35 s each on one H200.", "r²SCAN single points of the grains' perfect crystals, in our DFT code, 2 runs (2 atoms): 10 to 12 s each on one H200.", "r²SCAN relaxation of the clean boundary, in our DFT code (236 atoms): 16 s on one H200.", "relaxations of the guest in the perfect crystal's holes, on the learned potential PET-MAD (145 atoms): 69 s on 32 vCPUs (AMD EPYC).", "r²SCAN relaxation of the guest in the perfect crystal, in our DFT code, 3 runs (144 to 145 atoms): 16 to 20 s each on one H200.", "r²SCAN single point of the perfect supercell, in our DFT code (144 atoms): 56 s on 16 vCPUs (AMD EPYC).", "r²SCAN single point of the guest in the perfect crystal, in our DFT code (145 atoms): 98 s on one H200.", "r²SCAN single point of the perfect supercell, in our DFT code (144 atoms): 72 s on one H200.", "PBEsol relaxation of the bulk, in our DFT code (2 atoms): 8 s on 16 vCPUs (AMD EPYC).", "PBEsol single point of the guest in the perfect crystal, in our DFT code (145 atoms): 56 s on one H200.", "PBEsol single point of the perfect supercell, in our DFT code (144 atoms): 40 s on one H200.", "RPBE relaxation of the bulk, in our DFT code (2 atoms): 9 s on 16 vCPUs (AMD EPYC).", "RPBE single point of the guest in the perfect crystal, in our DFT code (145 atoms): 58 s on one H200.", "RPBE single point of the perfect supercell, in our DFT code (144 atoms): 44 s on one H200.", "r²SCAN single point of the bicrystal with its guests, in our DFT code (244 atoms): 92 s on one H200.", "PBEsol single point of the bicrystal with its guests, in our DFT code (244 atoms): 47 s on one H200.", "PBEsol single points of the grains' perfect crystals, in our DFT code (2 atoms): 13 s on one H200.", "RPBE single point of the bicrystal with its guests, in our DFT code (244 atoms): 54 s on one H200.", "RPBE single points of the grains' perfect crystals, in our DFT code (2 atoms): 9 s on one H200.", "r²SCAN single point of the bicrystal, in our DFT code (236 atoms): 90 s on one H200.", "PBEsol single point of the bicrystal, in our DFT code (236 atoms): 50 s on one H200.", "RPBE single point of the bicrystal, in our DFT code (236 atoms): 46 s on one H200.", "r²SCAN transmission in our DFT code, 3 runs (343 to 347 atoms): 297 to 314 s each on one H200.", "PBEsol transmission in our DFT code, 2 runs (343 to 347 atoms): 279 to 280 s each on one H200.", "LAK transmission in our DFT code, 2 runs (343 to 347 atoms): 324 to 342 s each on one H200.", "r²SCAN relaxation of the boundary with its guests taken out again, in our DFT code (236 atoms): 25 s on one H200."]}